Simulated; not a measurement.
{"material": "Hf0.25Zr0.75O2 with La on 6.25% of the cation sites and compensating vacancies on 1.56% of the O sites, stress-free", "wanted": "its permittivity, stiffness and piezoelectric constants", "series": ["Fluorite oxides with 2 La on cation sites and 1 anion vacancy, in a cell of 32 formula units, stress-free: the host changes", "Hf0.25Zr0.75O2 with 2 X on cation sites and 1 anion vacancy, in a cell of 32 formula units, stress-free: the element X changes", "Hf0.25Zr0.75O2 with 2n La on cation sites and n anion vacancies, in a cell of 32 formula units, stress-free: the number n changes"], "method": "Plane-wave PAW DFT in our DFT code, at 0 K, in a neutral periodic cell of 32 formula units, Zr23Hf7La2O63, with a smooth cutoff centred at 570 eV (510 in HSE06). Structures were searched with the learned potential PET-MAD, and relaxed on the forces of r²SCAN+rVV10. The cations are in one fixed quasi-random arrangement. Vacancies and guest anions are on the lowest sites that a search of each stress-free phase found. The search for the tetragonal phase leans against forms in which Hf and Zr lose their eighth bond, so such a form can lie lower. The cell's edges are relaxed and its angles held, but for the monoclinic one. Values in r²SCAN, PBEsol, LDA and HSE06 are each relaxed again in that functional, on its own lattice. Gaps are between the last filled and the first empty level on four k-points that include Γ, after a search for lower electronic states. Optical permittivities and Born charges are by perturbation theory, on k-points that our DFT code refines. The ions' harmonic response, the stiffness and the Berry phases are by finite differences on the k-point (¼, ¼, ¼), and in HSE06 on those four points.", "definitions": "Permittivities are relative and at fixed strain, stiffnesses are at fixed field, and piezoelectric constants are the proper ones. All are those of one domain, with no part from moving walls, hopping defects or a change of phase. Axes 1, 2 and 3 are x, y and z, which lie along or near each cell's a, b and c. In the polar phase a is the long axis, and c points along the polarisation as counted from the fluorite structure. The tetragonal phase has a cell like the fluorite's, and its fourfold axis is that of its largest shift, which is usually a. d33f is along c, with the plane across it clamped. A mean is a third of the trace. The effective polar frequency is that at which one vibration with all the Born charges' strength would give the ions' part of the permittivity. The shifts are means along axis 3, for a field or a strain along it, and linearity is tested only there. Coordinations are Hoppe's effective ones.", "known_errors": ["Mean errors of r²SCAN+rVV10 against measurements at room temperature, with marks that were set beforehand: monoclinic and polar fluorites' static permittivity, 17% on 4 values (mark 25%); bulk yttria-stabilised zirconia's static permittivity, 21% on 4 values (mark 20%) and 44% on 1 change with doping, which misses; doped tetragonal and cubic films' static permittivity, 41% on 6 values (mark 25%), which misses; yttria-stabilised zirconia's optical permittivity, 9% on 1 value (mark 10%).", "For HfO2 and its alloys alone, the sizes were off by these amounts: static permittivity −31 to +145% (8 values).", "For ZrO2 and its alloys alone, the sizes were off by these amounts: static permittivity −11 to +27% (6 values); optical permittivity +9% (1 value).", "Laboratories differ by up to about half on these permittivities. Stiffnesses, piezoelectric constants, strained films and uncompensated vacancies weren't checked against measurements.", "Against denser k-meshes, in one or two doped cells, the semilocal permittivities, stiffnesses and e33 moved by 0.2% at most, and the shears' e by under 2%, but the one k-point splits tetragonal HfO2's two equal principal values by up to 6%.", "In 16 polar cells VASP, along our DFT code's patterns of shifts, differed on average by 2.9% in the ions' part of ε33, 3.7% in e33 and 0.6% in C33.", "In 3 doped hafnias, the standard deviation between two or three quasi-random arrangements was 0 to 2% in the monoclinic phase's mean static permittivity, 1 to 5% in the polar one's, 18 to 39% in the tetragonal one's and 7 to 43% in e33.", "In 5 doped zirconias, the standard deviation between two or three quasi-random arrangements was 0 to 1% in the monoclinic phase's mean static permittivity, 1 to 10% in the polar one's, 2 to 7% in the tetragonal one's and 3 to 32% in e33."], "doubts": ["Some of these results are doubtful; see the notes after them."], "phases": {"polar orthorhombic (Pca2₁)": {"mean_static_permittivity": {"r²SCAN+rVV10": 25.1, "r²SCAN": 26.0, "PBEsol": 26.4, "LDA": 24.7, "HSE06": 25.1}, "static_permittivity_11_22_33": {"r²SCAN+rVV10": [21.9, 26.0, 27.3], "r²SCAN": [22.6, 27.1, 28.2], "PBEsol": [23.0, 27.9, 28.1], "LDA": [21.6, 26.0, 26.4], "HSE06": [21.8, 26.1, 27.2]}, "mean_optical_permittivity": {"r²SCAN+rVV10": 4.94, "r²SCAN": 4.91, "PBEsol": 5.38, "LDA": 5.38, "HSE06": 4.58}, "e33_C_per_m2": {"r²SCAN+rVV10": -1.62, "r²SCAN": -1.45, "PBEsol": -1.53, "LDA": -1.76, "HSE06": -1.39}, "e31_C_per_m2": {"r²SCAN+rVV10": -1.65, "r²SCAN": -1.92, "PBEsol": -1.52, "LDA": -1.17, "HSE06": -1.98}, "e32_C_per_m2": {"r²SCAN+rVV10": -1.86, "r²SCAN": -1.86, "PBEsol": -1.73, "LDA": -1.68, "HSE06": -1.76}, "e15_C_per_m2": {"r²SCAN+rVV10": -0.3, "r²SCAN": -0.39, "PBEsol": -0.29, "LDA": -0.19, "HSE06": -0.43}, "e24_C_per_m2": {"r²SCAN+rVV10": 0.63, "r²SCAN": 0.62, "PBEsol": 0.68, "LDA": 0.69, "HSE06": 0.53}, "d33_pm_per_V": {"r²SCAN+rVV10": -2.8, "r²SCAN": -2.0, "PBEsol": -2.7, "LDA": -3.8, "HSE06": -1.7}, "d31_pm_per_V": {"r²SCAN+rVV10": -2.5, "r²SCAN": -4.0, "PBEsol": -2.3, "LDA": -0.6, "HSE06": -4.6}, "d32_pm_per_V": {"r²SCAN+rVV10": -3.4, "r²SCAN": -3.2, "PBEsol": -3.2, "LDA": -3.1, "HSE06": -2.7}, "d15_pm_per_V": {"r²SCAN+rVV10": -3.9, "r²SCAN": -5.5, "PBEsol": -3.9, "LDA": -2.3, "HSE06": -6.2}, "d24_pm_per_V": {"r²SCAN+rVV10": 7.5, "r²SCAN": 7.5, "PBEsol": 8.6, "LDA": 8.3, "HSE06": 6.3}, "d33f_pm_per_V": {"r²SCAN+rVV10": -4.69, "r²SCAN": -4.15, "PBEsol": -4.56, "LDA": -5.08, "HSE06": -3.82}, "C11_C22_C33_GPa": {"r²SCAN+rVV10": [349, 355, 356], "r²SCAN": [326, 354, 359], "PBEsol": [338, 346, 346], "LDA": [373, 363, 356], "HSE06": [321, 369, 373]}, "C23_C13_C12_GPa": {"r²SCAN+rVV10": [121, 108, 136], "r²SCAN": [120, 100, 126], "PBEsol": [120, 109, 135], "LDA": [127, 125, 153], "HSE06": [123, 97, 124]}, "C44_C55_C66_GPa": {"r²SCAN+rVV10": [84, 79, 111], "r²SCAN": [82, 72, 105], "PBEsol": [79, 74, 105], "LDA": [84, 83, 114], "HSE06": [85, 70, 105]}, "Hill_bulk_and_shear_moduli_GPa": {"r²SCAN+rVV10": [199, 99], "r²SCAN": [192, 96], "PBEsol": [195, 94], "LDA": [211, 100], "HSE06": [193, 98]}, "gap_eV": {"r²SCAN+rVV10": 3.94, "r²SCAN": 3.98, "PBEsol": 3.47, "LDA": 3.45, "HSE06": 5.05}, "lattice_constants_A": {"r²SCAN+rVV10": [5.291, 5.077, 5.118], "r²SCAN": [5.309, 5.088, 5.134], "PBEsol": [5.279, 5.068, 5.109], "LDA": [5.233, 5.032, 5.067], "HSE06": [5.295, 5.079, 5.123]}, "what_explains_them_in_r²SCAN+rVV10": {"volume_per_cation_site_A3": 34.37, "density_g_per_cm3": 6.995, "by_element": {"La": {"coordination": 6.6, "bond_A": 2.395, "bader_charge_e": 2.14, "mean_born_charge_e": 4.31, "shift_against_O_pm_per_MV_per_cm": 1.07, "shift_against_O_pm_per_percent_of_strain": -2.07}, "Zr": {"coordination": 6.6, "bond_A": 2.145, "bader_charge_e": 2.68, "mean_born_charge_e": 5.33, "shift_against_O_pm_per_MV_per_cm": 0.94, "shift_against_O_pm_per_percent_of_strain": -1.15}, "Hf": {"coordination": 6.6, "bond_A": 2.127, "bader_charge_e": 2.72, "mean_born_charge_e": 5.23, "shift_against_O_pm_per_MV_per_cm": 0.93, "shift_against_O_pm_per_percent_of_strain": -1.12}, "O": {"coordination": 3.3, "bond_A": 2.145, "bader_charge_e": -1.35, "mean_born_charge_e": -2.66}}, "largest_shear_stress_that_the_held_shape_leaves_GPa": 0.4, "anions'_mean_polar_shift_A": 0.279, "vacancies'_and_guest_anions'_sites": [{"what": "anion vacancy", "bonded_sites": ["Hf", "La", "Zr"], "nearest_dopant_A": 2.0}], "effective_polar_frequency_per_cm": 294, "ions'_part_of_the_permittivity_33": {"linear": 22.4, "between fields of ±1 MV/cm": 22.4}, "with_the_ions_clamped": {"e33_C_per_m2": 0.6, "C33_GPa": 413}, "ions'_part_of_e33_C_per_m2": {"linear": -2.22, "between strains of ±0.5%": -2.22}}}, "tetragonal (P4₂/nmc)": {"mean_static_permittivity": {"r²SCAN+rVV10": 69.1, "r²SCAN": 55.8, "PBEsol": 66.9, "LDA": 45.0}, "static_permittivity's_principal_values": {"r²SCAN+rVV10": [21.1, 60.7, 125.6], "r²SCAN": [21.1, 57.9, 88.3], "PBEsol": [22.6, 61.2, 116.7], "LDA": [22.6, 51.6, 60.7]}, "mean_optical_permittivity": {"r²SCAN+rVV10": 4.97, "r²SCAN": 4.91, "PBEsol": 5.42, "LDA": 5.44}, "Hill_bulk_and_shear_moduli_GPa": {"r²SCAN+rVV10": [171, 55]}, "gap_eV": {"r²SCAN+rVV10": 4.43, "r²SCAN": 4.4, "PBEsol": 3.98, "LDA": 3.96}, "lattice_constants_A": {"r²SCAN+rVV10": [5.216, 5.115, 5.116], "r²SCAN": [5.261, 5.136, 5.126], "PBEsol": [5.197, 5.105, 5.105], "LDA": [5.131, 5.062, 5.067]}, "share_of_Hf_and_Zr_with_eight_bonds_of_those_that_vacancies_allow": {"r²SCAN+rVV10": 0.84, "r²SCAN": 0.5, "PBEsol": 0.8, "LDA": 0.95}, "no_value": {"HSE06": "It distorted past our own limits for counting it as that phase. It ended 0.27 Å rms from the pure tetragonal phase, with 1 atom over 0.7 Å from its sites, and 32% of the way to the polar phase."}, "what_explains_them_in_r²SCAN+rVV10": {"volume_per_cation_site_A3": 34.12, "density_g_per_cm3": 7.046, "by_element": {"La": {"coordination": 7.2, "bond_A": 2.417, "bader_charge_e": 2.15, "mean_born_charge_e": 4.27, "shift_against_O_pm_per_MV_per_cm": 1.78}, "Zr": {"coordination": 6.6, "bond_A": 2.151, "bader_charge_e": 2.69, "mean_born_charge_e": 5.39, "shift_against_O_pm_per_MV_per_cm": 2.37}, "Hf": {"coordination": 6.4, "bond_A": 2.132, "bader_charge_e": 2.73, "mean_born_charge_e": 5.3, "shift_against_O_pm_per_MV_per_cm": 2.93}, "O": {"coordination": 3.3, "bond_A": 2.155, "bader_charge_e": -1.35, "mean_born_charge_e": -2.69}}, "largest_shear_stress_that_the_held_shape_leaves_GPa": 0.9, "anions'_mean_tetragonal_shift_along_a_b_c_A": [0.26, 0.03, 0.05], "vacancies'_and_guest_anions'_sites": [{"what": "anion vacancy", "bonded_sites": ["La", "Zr", "Zr", "Zr"], "nearest_dopant_A": 2.1}], "effective_polar_frequency_per_cm": 165, "ions'_part_of_the_permittivity_33": {"linear": 57.0, "between fields of ±1 MV/cm": 58.8}}}, "monoclinic (P2₁/c)": {"mean_static_permittivity": {"r²SCAN+rVV10": 20.0, "r²SCAN": 20.5, "PBEsol": 20.9, "LDA": 19.7, "HSE06": 19.7}, "static_permittivity's_principal_values": {"r²SCAN+rVV10": [16.6, 21.1, 22.3], "r²SCAN": [17.0, 21.5, 22.8], "PBEsol": [17.3, 21.9, 23.4], "LDA": [16.3, 20.6, 22.1], "HSE06": [16.8, 20.5, 21.9]}, "mean_optical_permittivity": {"r²SCAN+rVV10": 4.81, "r²SCAN": 4.76, "PBEsol": 5.2, "LDA": 5.21, "HSE06": 4.43}, "Hill_bulk_and_shear_moduli_GPa": {"r²SCAN+rVV10": [155, 89]}, "gap_eV": {"r²SCAN+rVV10": 3.96, "r²SCAN": 3.97, "PBEsol": 3.47, "LDA": 3.46, "HSE06": 5.05}, "lattice_constants_A": {"r²SCAN+rVV10": [5.287, 5.137, 5.261], "r²SCAN": [5.332, 5.165, 5.259], "PBEsol": [5.3, 5.142, 5.243], "LDA": [5.238, 5.096, 5.211], "HSE06": [5.339, 5.17, 5.234]}, "what_explains_them_in_r²SCAN+rVV10": {"angles_deg": [90.0, 90.0, 98.5], "volume_per_cation_site_A3": 35.33, "density_g_per_cm3": 6.804, "by_element": {"La": {"coordination": 6.2, "bond_A": 2.364, "bader_charge_e": 2.14, "mean_born_charge_e": 4.33, "shift_against_O_pm_per_MV_per_cm": 0.67}, "Zr": {"coordination": 6.6, "bond_A": 2.142, "bader_charge_e": 2.68, "mean_born_charge_e": 5.25, "shift_against_O_pm_per_MV_per_cm": 0.6}, "Hf": {"coordination": 6.7, "bond_A": 2.13, "bader_charge_e": 2.72, "mean_born_charge_e": 5.21, "shift_against_O_pm_per_MV_per_cm": 0.56}, "O": {"coordination": 3.4, "bond_A": 2.145, "bader_charge_e": -1.35, "mean_born_charge_e": -2.63}}, "largest_shear_stress_that_the_held_shape_leaves_GPa": 0.2, "vacancies'_and_guest_anions'_sites": [{"what": "anion vacancy", "bonded_sites": ["La", "Zr", "Zr"], "nearest_dopant_A": 2.1}], "effective_polar_frequency_per_cm": 333, "ions'_part_of_the_permittivity_33": {"linear": 16.1, "between fields of ±1 MV/cm": 16.1}}}}, "changes": {"from": "Hf0.25Zr0.75O2, stress-free", "the polar phase's mean static permittivity": {"r²SCAN+rVV10": 1.2, "r²SCAN": 1.3, "PBEsol": 1.1, "LDA": 1.1, "HSE06": 1.4, "methods_agree_on_the_sign": "yes"}, "the polar phase's e33, in C/m²": {"r²SCAN+rVV10": -0.03, "r²SCAN": -0.02, "PBEsol": -0.03, "LDA": -0.07, "HSE06": -0.01, "methods_agree_on_the_sign": "too close to tell"}, "the polar phase's d33 with its plane clamped, in pm/V": {"r²SCAN+rVV10": -0.54, "r²SCAN": -0.46, "PBEsol": -0.51, "LDA": -0.63, "HSE06": -0.39, "methods_agree_on_the_sign": "yes"}, "the tetragonal phase's mean static permittivity": {"r²SCAN+rVV10": 15.6, "r²SCAN": -9.4, "PBEsol": 10.3, "LDA": 2.2, "methods_agree_on_the_sign": "no"}, "the monoclinic phase's mean static permittivity": {"r²SCAN+rVV10": 0.9, "r²SCAN": 1.0, "PBEsol": 0.9, "LDA": 0.7, "HSE06": 1.0, "methods_agree_on_the_sign": "yes"}}, "r²SCAN+rVV10_structure_of_the_polar_phase": {"cell_A": [[10.583, 0.0, 0.0], [0.0, 10.153, 0.0], [0.0, 0.0, 10.237]], "fractional_positions": {"La": "0.9929 0.9994 0.9942; 0.7525 0.5073 0.7517", "Zr": "0.9849 0.9908 0.5008; 0.0202 0.7523 0.7455; 0.9882 0.4888 0.0001; 0.9842 0.4894 0.4971; 0.0123 0.2601 0.7478; 0.0172 0.2620 0.2542; 0.7632 0.9847 0.7429; 0.7667 0.9951 0.2559; 0.7389 0.7665 0.0185; 0.7364 0.7611 0.4931; 0.7662 0.4904 0.2499; 0.7330 0.2576 0.0029; 0.4846 0.9908 0.9991; 0.4832 0.9934 0.4970; 0.4870 0.4880 0.5044; 0.5140 0.2518 0.7518; 0.5157 0.2580 0.2516; 0.2602 0.9909 0.7506; 0.2340 0.7575 0.4963; 0.2669 0.4855 0.7494; 0.2692 0.4920 0.2532; 0.2353 0.2625 0.0054; 0.2348 0.2555 0.4994", "Hf": "0.0199 0.7569 0.2478; 0.7340 0.2561 0.4992; 0.4980 0.7641 0.7411; 0.5149 0.7581 0.2476; 0.4861 0.4894 0.0053; 0.2670 0.9906 0.2491; 0.2381 0.7535 0.9993", "O": "0.8537 0.8368 0.8659; 0.8843 0.8493 0.6217; 0.8696 0.8558 0.3750; 0.8766 0.8459 0.1343; 0.9500 0.5853 0.8167; 0.8246 0.5942 0.5463; 0.9371 0.5866 0.3066; 0.8100 0.5838 0.0460; 0.8728 0.3392 0.8804; 0.8830 0.3528 0.6201; 0.8643 0.3556 0.3754; 0.8844 0.3609 0.1288; 0.9275 0.0838 0.7854; 0.8094 0.0811 0.5563; 0.9353 0.0910 0.3190; 0.8060 0.0957 0.0831; 0.6132 0.8584 0.8739; 0.6273 0.8880 0.6239; 0.6135 0.8908 0.3747; 0.6312 0.8998 0.1280; 0.5849 0.6456 0.5949; 0.6851 0.6630 0.3141; 0.5717 0.6560 0.0745; 0.6075 0.3783 0.8832; 0.6269 0.3788 0.6212; 0.6188 0.3956 0.3755; 0.6331 0.3934 0.1275; 0.6768 0.1418 0.8296; 0.5680 0.1516 0.5739; 0.6795 0.1598 0.3248; 0.5597 0.1590 0.0738; 0.3638 0.8544 0.8719; 0.3796 0.8574 0.6191; 0.3649 0.8556 0.3701; 0.3890 0.8546 0.1211; 0.4619 0.5902 0.8268; 0.3281 0.5960 0.5782; 0.4363 0.5945 0.3282; 0.3236 0.5913 0.0737; 0.3655 0.3583 0.8758; 0.3841 0.3534 0.6257; 0.3690 0.3573 0.3774; 0.3841 0.3559 0.1274; 0.4296 0.0852 0.8204; 0.3166 0.0912 0.5734; 0.4321 0.0907 0.3215; 0.3150 0.0864 0.0701; 0.1253 0.8764 0.8644; 0.1342 0.8928 0.6196; 0.1159 0.8932 0.3731; 0.1467 0.8810 0.1307; 0.1970 0.6510 0.8222; 0.0739 0.6544 0.5689; 0.1835 0.6572 0.3216; 0.0665 0.6617 0.0659; 0.1193 0.3897 0.8765; 0.1356 0.3920 0.6269; 0.1192 0.3939 0.3768; 0.1378 0.4064 0.1276; 0.1730 0.1490 0.8323; 0.0672 0.1606 0.5660; 0.1861 0.1575 0.3221; 0.0741 0.1810 0.0829"}}, "notes_on_the_results": {"doubts": ["In r²SCAN the tetragonal cell has distorted with the cell's own period, and only 50% of the Hf and Zr that could have eight bonds keep them. That can halve its permittivity. The other methods are in a less distorted form."]}, "run_times": ["one phase's search with PET-MAD, and its r²SCAN+rVV10 relaxations in our DFT code, 6 runs (95 atoms): 497 to 2,902 s each on 8 vCPUs (AMD EPYC, Intel Xeon).", "r²SCAN+rVV10 relaxations and responses to fields and strains, for 3 phases, in our DFT code (95 atoms): 3,952 s on 16 vCPUs (AMD EPYC).", "the phases relaxed again in r²SCAN, in our DFT code, with steps from PET-MAD (95 atoms): 422 s on 8 vCPUs (Intel Xeon).", "r²SCAN relaxations and responses to fields and strains, for 3 phases, in our DFT code (95 atoms): 4,366 s on 16 vCPUs (Intel Xeon).", "the phases relaxed again in PBEsol, in our DFT code, with steps from PET-MAD (95 atoms): 320 s on 8 vCPUs (Intel Xeon).", "PBEsol relaxations and responses to fields and strains, for 3 phases, in our DFT code (95 atoms): 1,444 s on 16 vCPUs (AMD EPYC).", "the phases relaxed again in LDA, in our DFT code, with steps from PET-MAD (95 atoms): 205 s on 8 vCPUs (Intel Xeon).", "LDA relaxations and responses to fields and strains, for 3 phases, in our DFT code (95 atoms): 1,104 s on 16 vCPUs (Intel Xeon).", "HSE06 relaxations and responses to fields and strains, for 3 phases, in our DFT code (95 atoms): 445 s on one H100."]}